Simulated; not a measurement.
{"formula": "Ca2GeBr6", "space_group": "P-31m", "property": "Bader charges", "method": {"name": "r²SCAN+rVV10, with Bader's analysis of the density", "program": "our DFT code", "known_error": "In our tests on over 100 crystals, our DFT code's and VASP's mean charges of an element differed by 0.01 e in the median, and by about 0.3 e at most, in perchlorates, where our DFT code's match a calculation with all the electrons."}, "notes": ["A Bader charge is not an oxidation state: in a salt it's usually smaller, and in an alloy it also counts how the atoms share the space.", "Our own script averages the atoms' charges, and gives any maximum of the density on a bond between two like atoms of a non-metal or metalloid to those atoms.", "The remaining notes are on the crystal's structure and ground state.", "The gap of a halide in r²SCAN+rVV10 is typically 25 to 35% too narrow, by our tests."], "values": {"mean_charges_e": {"Ca": 1.55, "Ge": 1.01, "Br": -0.69}, "mean_basin_volumes_Å3": {"Ca": 13.6, "Ge": 17.8, "Br": 39.0}}, "structure": {"cell": {"a": 7.189, "c": 6.266}, "sites": [["Ca", "2c", "1/3", "2/3", 0], ["Ge", "1a", 0, 0, 0], ["Br", "6k", 0.3263, 0, 0.2505]], "relaxed_in": "r²SCAN+rVV10", "starting_structure": "a calculated one from the Alexandria database"}, "ground_state": {"method": "r²SCAN+rVV10", "program": "our DFT code", "energy_above_hull_meV_per_atom": 6, "magnetic_order": "none"}, "run_times": {"this_property": ["Our DFT code, r²SCAN+rVV10 single point with Bader charges (9 atoms, 150 k-points): 20 s on 4 vCPUs (Intel Xeon)."]}}